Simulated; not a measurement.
{"formula": "TlCr2OsO8", "space_group": "Cmmm", "property": "relaxed structure and formation energy", "method": {"name": "r²SCAN+U (U = 1 eV on Cr)", "program": "dft", "known_error": "On oxides and halides with a U in our tests, it missed measured formation enthalpies by 0.03 eV per atom and volumes by 1% on average. Its competing phases and elements may have used any of our builds. Put on one zero, their energies agreed within 0.13 meV per atom in nine of ten, but about one magnetic run in fifty ended in another state."}, "notes": ["A learned potential took the relaxation's first steps, and DFT finished it. No distortion of lower symmetry was looked for, except any that an order of spins or orbitals brings, so the crystal may be unstable against one.", "The values with spin–orbit coupling rest on a further run, with no atom moved and the spins started along c. All the others leave it out.", "The hull is built from a list of measured and predicted phases of these elements, in the same method. Most of those were relaxed by a learned potential and then loosely by DFT, which in a few left the potential's cell as it was.", "The energies of the metals with a U, and of O₂, F₂ and Cl₂, each have a shift that is fitted to measured formation enthalpies.", "The states at the Fermi level are averaged over about 0.1 eV.", "A label such as O1 counts that element's sites, in the structure's order.", "The formation energy is relative to hcp Tl, Cr's fitted energy, hcp Os and O₂'s fitted energy.", "Our list of phases has no other structure of this formula, so none was compared.", "r²SCAN+U can choose the wrong magnetic order, or give one to a crystal that really has none."], "caution": "Some of these results are doubtful; see the notes after them.", "structure": {"cell": {"a": 6.422, "b": 6.486, "c": 6.376}, "sites": [["Tl", "2a", 0, 0, 0], ["Cr", "4l", 0, 0.5, 0.2543], ["Os", "2d", 0, 0, 0.5], ["O", "4g", 0.3231, 0, 0], ["O", "4h", 0.2964, 0, 0.5], ["O", "8n", 0, 0.2043, 0.2899]], "relaxed_in": "r²SCAN+U (U = 1 eV on Cr)", "before_relaxation": {"source": "a calculated one from the Alexandria database", "space_group": "Cmmm", "cell": {"a": 6.5, "b": 6.63, "c": 6.505}, "sites": [["Tl", "2a", 0, 0, 0], ["Cr", "4l", 0, 0.5, 0.255], ["Os", "2d", 0, 0, 0.5], ["O", "4g", 0.3226, 0, 0], ["O", "4h", 0.2966, 0, 0.5], ["O", "8n", 0, 0.2009, 0.292]]}}, "values": {"formation_energy_eV_per_atom": -1.525, "energy_above_hull_meV_per_atom": 110, "band_gap_eV": 0.0, "states_at_fermi_level_per_eV_per_atom": 0.31, "unenhanced_sommerfeld_coefficient_mJ_per_K2_per_mol_of_atoms": 0.72, "density_g_per_cm3": 7.84, "volume_Å3_per_atom": 11.07, "magnetic_order": "antiferromagnetic", "kind_of_order_is_decided_in_this_method": true, "net_moment_μB_per_formula_unit": 0.0, "formation_energy_with_spin_orbit_eV_per_atom": -1.521, "band_gap_with_spin_orbit_eV": 0.0, "states_at_fermi_level_with_spin_orbit_per_eV_per_atom": 0.25, "dimensions_of_bonding": 3, "is_polar": false, "nearest_neighbours_Å": {"Os–O": 1.88, "Cr–O": 1.93, "Tl–O": 2.08}, "neighbours": {"Tl": "6 O (2 at 2.08 and 4 at 2.27 Å) [TlO₆ octahedron, angles 71 to 109°]", "Cr": "6 O (2 at 1.93, 2 at 1.98 and 2 at 2.04 Å) [CrO₆ octahedron, angles 70 to 105°]", "Os": "6 O (4 at 1.88 and 2 at 1.90 Å) [OsO₆ octahedron]", "O1": "2 Cr at 1.98 Å and 1 Tl at 2.08 Å", "O2": "1 Os at 1.90 Å and 2 Cr at 2.04 Å", "O3": "1 Os at 1.88 Å, 1 Cr at 1.93 Å (Os–O–Cr 141°) and 1 Tl at 2.27 Å"}, "shortest_distances_of_other_pairs_Å": {"Cr–Cr": 3.13, "Tl–Os": 3.19, "Cr–Os": 3.57, "Tl–Cr": 3.6}, "lowest_mixture_of_other_formulas": [{"formula": "OsO4", "space_group": "C2/c", "share_of_atoms": 0.312, "formation_energy_eV_per_atom": -1.141, "structure_is_from": "the Materials Project"}, {"formula": "Tl2CrO4", "space_group": "C2/m", "share_of_atoms": 0.292, "formation_energy_eV_per_atom": -1.48, "structure_is_from": "the Materials Project"}, {"formula": "Cr2O3", "space_group": "R-3c", "share_of_atoms": 0.208, "formation_energy_eV_per_atom": -2.375, "structure_is_from": "the Materials Project"}, {"formula": "Cr2OsO6", "space_group": "P4_2/mnm", "share_of_atoms": 0.188, "formation_energy_eV_per_atom": -1.879, "structure_is_from": "our own calculations"}], "energy_above_that_mixture_meV_per_atom": 110}, "notes_on_the_results": {"notes": ["Through its 6 O, Tl shares edges with 2 Os, and corners with 8 Cr. Through its 6 O, Cr shares edges with 2 Cr, and corners with 4 Tl and 4 Os. Through its 6 O, Os shares edges with 2 Tl, and corners with 8 Cr.", "Occupations of the d shells' natural orbitals, out of 1 for each spin, with U = 1 eV on Cr: Cr, majority 0.97, 0.93, 0.90, 0.32 × 2 and minority 0.24 × 2, 0.12, 0.11, 0.06.", "The electrons with a U may settle in several states, and this is the lowest that a search found in this cell.", "The crystal comes out as a metal with its U, which suits insulators: a U favours moments, and an order of charges or orbitals that would open a gap can be missed."]}, "run_times": {"relaxation_and_ground_state": ["The learned potential PET-OMat, first guess at the structure, which DFT may not use (12 atoms): 7 s on 4 vCPUs (AMD EPYC).", "r²SCAN+U single point, 11 runs: from 14 s (12 atoms, 150 k-points, light settings) to 45 s (12 atoms, 150 k-points, spin-polarised, light settings) on 4 vCPUs (Intel Xeon), summing to 5.0 min.", "r²SCAN+U single point, 15 runs (spin-polarised): from 7 s (24 atoms, 96 k-points, light settings) to 85 s (24 atoms, 384 k-points) on 16 vCPUs (Intel Xeon), summing to 5.3 min.", "r²SCAN+U search for the lowest filling of the orbitals, 2 runs (spin-polarised, light settings): 50 s (24 atoms, 18 k-points) and 54 s (12 atoms, 32 k-points) on 4 vCPUs (Intel Xeon).", "r²SCAN+U relaxation, 7 runs: from 13 s (12 atoms, 256 k-points, 9 steps) to 2.3 min (24 atoms, 140 k-points, spin-polarised, 6 steps) on 16 vCPUs, summing to 7.0 min.", "r²SCAN+U single point with band energies (24 atoms, 384 k-points, bands at 254 k-points, spin-polarised): 3.5 min on 16 vCPUs (Intel Xeon).", "r²SCAN+U single point with density of states (24 atoms, 84 k-points, 672-point k-mesh for the density of states, spin-polarised): 92 s on 16 vCPUs (Intel Xeon).", "r²SCAN+U+SOC single point with density of states (24 atoms, 84 k-points, 672-point k-mesh for the density of states): 3.4 min on 16 vCPUs (Intel Xeon).", "Together these used 6.0 vCPU-hours."]}}